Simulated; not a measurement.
{"formula": "Sr3Sn2As4", "space_group": "P2_1/c", "property": "dielectric response", "method": {"name": "r²SCAN perturbation theory for the field, and r²SCAN+rVV10 finite displacements for the vibrations, at 0 K", "program": "dft", "known_error": "In our tests against measurements, in r²SCAN, electronic permittivities of main-group and closed-shell compounds were typically 4% too high (65 crystals), and static ones under 20 were 4% off (85, mostly measured at room temperature)."}, "notes": ["In our tests on crystals that have gaps under 1.5 eV and no Pb or Bi, the electronic permittivity was up to 40% off.", "The indices and the reflectance, at normal incidence, hold well below the gap and above the vibrations, and the polarisability is by Clausius and Mossotti's relation. A single permittivity is a mean over directions, and the single index and the reflectance follow from the mean electronic permittivity. The principal indices are listed lowest first, and the birefringence is their spread.", "Tensors have x along a and y in the plane of a and b, and a Born tensor is that of the atom at its site's listed position, with a row for each direction of the field. An element's sites are numbered in the structure's order.", "The listed frequencies are harmonic, at Γ and transverse, with each degenerate set given once. Stability away from Γ wasn't calculated.", "The values leave out spin–orbit coupling."], "caution": "Some of these results are doubtful; see the notes after them.", "values": {"static_permittivity": 16.3, "electronic_permittivity": 9.81, "ionic_permittivity": 6.5, "refractive_index": 3.13, "principal_refractive_indices": [3.043, 3.101, 3.249], "birefringence": 0.206, "reflectance_below_the_gap": 0.266, "electronic_polarisability_Å3_per_formula_unit": 47.2, "static_permittivity_tensor": [[15.4, 0, -0.3], [0, 16.7, 0], [-0.3, 0, 16.8]], "electronic_permittivity_tensor": [[9.26, 0, -0.05], [0, 9.62, 0], [-0.05, 0, 10.6]], "born_charges_e": [{"site": "Sr1", "mean": 2.51, "tensor": [[3.2, -0.18, -0.05], [0.22, 1.87, -0.18], [0.01, 0.28, 2.45]]}, {"site": "Sr2", "mean": 2.41, "tensor": [[2.57, -0.14, 0.07], [-0.08, 2.9, -0.06], [0.26, 0.23, 1.75]]}, {"site": "Sr3", "mean": 2.54, "tensor": [[1.88, 0.01, 0.02], [0.24, 2.98, -0.13], [-0.08, -0.12, 2.75]]}, {"site": "Sn1", "mean": 2.16, "tensor": [[1.78, -0.01, 0.43], [-0.23, 2.33, 0.48], [0.04, 0.16, 2.36]]}, {"site": "Sn2", "mean": 1.86, "tensor": [[1.3, -0.29, -0.47], [-0.36, 1.4, -0.34], [-0.14, 0.14, 2.87]]}, {"site": "As1", "mean": -3.06, "tensor": [[-2.63, 0.4, -0.38], [0.22, -3.26, 0.51], [-0.4, 0.44, -3.29]]}, {"site": "As2", "mean": -2.81, "tensor": [[-2.87, -0.09, 0.38], [-0.14, -2.69, -0.46], [0.08, -0.64, -2.87]]}, {"site": "As3", "mean": -2.58, "tensor": [[-2.37, -0.35, 0.35], [-0.13, -2.23, -0.33], [0.67, -0.18, -3.13]]}, {"site": "As4", "mean": -3.02, "tensor": [[-2.87, -0.3, -0.35], [-0.13, -3.3, -0.3], [-0.44, -0.46, -2.9]]}], "infrared_active_frequencies_cm-1": [38, 46, 62, 66, 69, 69, 72, 74, 78, 81, 84, 84, 91, 93, 94, 97, 100, 100, 101, 106, 109, 112, 113, 116, 117, 120, 121, 129, 131, 133, 136, 141, 142, 143, 145, 146, 161, 171, 171, 180, 183, 195, 197, 201, 204, 209, 214, 223, 224, 232, 232], "permittivity_that_each_adds": [0.0, 0.0, 0.02, 0.1, 0.0, 0.04, 0.07, 0.19, 0.04, 0.08, 0.01, 0.01, 0.01, 0.06, 0.07, 0.01, 0.17, 0.01, 0.01, 0.0, 0.09, 0.04, 0.33, 0.0, 0.06, 0.37, 0.09, 0.93, 0.16, 0.0, 0.32, 1.1, 0.03, 0.15, 0.43, 0.02, 0.16, 0.02, 0.01, 0.12, 0.0, 0.34, 0.09, 0.0, 0.07, 0.11, 0.16, 0.01, 0.18, 0.03, 0.21], "other_optical_frequencies_cm-1": [34, 47, 57, 58, 62, 65, 71, 74, 74, 75, 78, 80, 81, 82, 85, 90, 92, 94, 96, 97, 99, 100, 108, 112, 114, 115, 119, 121, 123, 124, 130, 131, 133, 137, 141, 143, 147, 148, 150, 151, 166, 174, 181, 184, 194, 198, 199, 205, 214, 216, 223, 225, 233, 234], "highest_polar_longitudinal_frequency_cm-1": 246}, "structure": {"cell": {"a": 7.716, "b": 19.201, "c": 7.724, "beta": 111.97}, "sites": [["Sr", "4e", 0.2119, 0.1824, 0.009], ["Sr", "4e", 0.2592, 0.0607, 0.511], ["Sr", "4e", 0.263, 0.5615, 0.5058], ["Sn", "4e", 0.2069, 0.6223, 0.0288], ["Sn", "4e", 0.3206, 0.7436, 0.9102], ["As", "4e", 0.0045, 0.0544, 0.7588], ["As", "4e", 0.0227, 0.6826, 0.2224], ["As", "4e", 0.4745, 0.1949, 0.7721], ["As", "4e", 0.4913, 0.0634, 0.2464]], "relaxed_in": "r²SCAN+rVV10", "starting_structure": "a calculated one from the Materials Project"}, "ground_state": {"method": "r²SCAN+rVV10", "program": "dft", "energy_above_hull_meV_per_atom": 0, "magnetic_order": "none"}, "notes_on_the_results": {"notes": ["The least direct gap is only 1.04 eV in r²SCAN+rVV10, whose gaps are usually too narrow, so the electronic permittivity and the figures that grow with it may be too large. In our tests r²SCAN's ε∞ was 7% above measurement in GaAs, but 29% in Cu₂O, whose band edge has d states.", "Of the 6.50 that the ions add to the mean permittivity, 1.10 comes from the vibration at 141 cm⁻¹ (kinetic energy 58% As and 41% Sr) and 0.93 from that at 129 cm⁻¹ (55% Sr and 43% As). The lowest vibration that adds 0.1 or more is at 74 cm⁻¹ (59% Sn, 21% As and 21% Sr), and adds 0.19. The polar vibrations' mean frequency, weighted by what each adds and taken over inverse squares, is 125 cm⁻¹.", "The lowest optical vibration's kinetic energy is 43% Sn, 35% As and 22% Sr, and the highest one's 50% As and 48% Sn.", "The structure's symmetry forbids piezoelectricity.", "The remaining notes are on the crystal's structure and ground state.", "Learned potentials relaxed some other structures of this formula and put them higher, and DFT didn't calculate them, so one may still be lower.", "At its size, the gap in r²SCAN+rVV10 is typically 20 to 40% too narrow, by our tests, and can be under half the real one."]}, "run_times": {"this_property": ["r²SCAN+rVV10 finite-difference Γ-point phonons with their ground state (36 atoms, 24 k-points): 26 min on 16 vCPUs (Intel Xeon).", "r²SCAN DFPT permittivity and Born charges with their ground state (36 atoms, 24 k-points, 50-point k-mesh for the density and further k-points of its own for the field's response): 30 min on 16 vCPUs (Intel Xeon).", "Together these used 15 vCPU-hours."]}}